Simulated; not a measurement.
{"formula": "La3MgBi5", "space_group": "P6_3/mcm", "property": "phonon spectrum", "method": {"name": "harmonic phonons by finite displacements in r²SCAN+rVV10", "program": "The DFT code for the forces and phonopy 4.13 for the interpolation, with our own scripts for the force constants and sums", "known_error": "In our tests on crystals that r²SCAN makes metals without moments, the entropy at 298 K was typically 2% from the measured one and at worst 13% too low (13 crystals), the highest optical frequency at Γ, without any longitudinal shift, typically 4% and at worst 14% (14), and the zone's boundary wasn't tested."}, "notes": ["The force constants are from frozen waves at 4 distinct wavevectors, on a superlattice that is at least 13 Å across.", "The electrons are smeared by 0.15 eV, which weakens any anomaly that comes from the Fermi surface.", "The sums over the modes are given whether or not the crystal survives to each temperature, and leave out anharmonicity, thermal expansion and the electrons' part.", "The k-points can move a metal's low modes far: in our tests a denser mesh raised one by half in one metal, and made a large imaginary one real in another.", "An instability that the Fermi surface causes between the calculated wavevectors could be missed, as could a weak one to a uniform strain.", "The Debye temperature is that of a Debye spectrum with the same mean frequency, and can lie far from the usual one, which rests on the sound waves.", "The dispersion's lines are in the reciprocal axes of the conventional cell, and run from Γ up to the wave that doubles the primitive cell. A point with * is interpolated, which is least sure for the lowest branches, and can make a real mode imaginary.", "The vibrations are calculated without spin–orbit coupling, which can shift them with such heavy atoms."], "structure": {"cell": {"a": 9.807, "c": 6.537}, "sites": [["La", "6g", 0.38, 0, 0.25], ["Mg", "2b", 0, 0, 0], ["Bi", "4d", "1/3", "2/3", 0], ["Bi", "6g", 0.7349, 0, 0.25]], "relaxed_in": "r²SCAN+rVV10", "starting_structure": "a calculated one from the Materials Project"}, "values": {"has_imaginary_modes": false, "highest_frequency_cm-1": 233, "optical_frequencies_at_gamma_cm-1": [29, 44, 44, 47, 47, 48, 48, 50, 51, 51, 53, 55, 55, 58, 59, 68, 68, 68, 68, 68, 73, 74, 74, 76, 76, 77, 78, 95, 95, 96, 101, 101, 101, 103, 103, 105, 110, 113, 113, 119, 120, 120, 120, 120, 123, 150, 166, 166, 178, 178, 233], "frequencies_at_zone_boundary_cm-1": {"M": [24, 24, 25, 28, 34, 38, 44, 44, 46, 47, 50, 50, 52, 52, 58, 59, 60, 60, 60, 65, 66, 66, 69, 69, 70, 70, 70, 78, 83, 83, 95, 95, 98, 98, 98, 99, 103, 106, 106, 107, 110, 111, 114, 118, 119, 120, 121, 123, 150, 167, 167, 178, 181, 233], "A": [33, 33, 33, 33, 45, 45, 54, 54, 54, 54, 56, 56, 56, 56, 58, 58, 68, 68, 68, 68, 71, 71, 76, 76, 77, 77, 77, 77, 80, 80, 88, 88, 88, 88, 96, 96, 107, 107, 110, 110, 110, 110, 120, 120, 120, 120, 122, 122, 175, 175, 175, 175, 195, 195], "L": [35, 35, 42, 42, 46, 46, 48, 48, 52, 52, 56, 56, 60, 60, 62, 62, 65, 65, 68, 68, 70, 70, 72, 72, 76, 76, 80, 80, 84, 84, 88, 88, 92, 92, 93, 93, 106, 106, 107, 107, 109, 109, 119, 119, 120, 120, 122, 122, 173, 173, 174, 174, 195, 195]}, "dispersion_cm-1": {"(ζ, 0, 0)": {"ζ = 0": [0, 0, 0, 29, 44, 44, 47, 47, 48, 48, 50, 51, 51, 53, 55, 55, 58, 59, 67, 68, 68, 68, 68, 73, 74, 74, 76, 76, 77, 78, 95, 95, 96, 101, 101, 101, 103, 103, 105, 110, 113, 113, 119, 120, 120, 120, 120, 123, 150, 166, 166, 178, 178, 233], "ζ = 1/4*": [12, 13, 29, 31, 37, 38, 41, 44, 44, 45, 47, 50, 54, 55, 59, 60, 62, 63, 63, 65, 66, 67, 68, 70, 70, 72, 76, 78, 79, 81, 94, 95, 97, 97, 98, 100, 103, 107, 109, 110, 112, 112, 114, 116, 121, 121, 122, 123, 150, 166, 167, 178, 180, 233], "ζ = 1/2": [24, 24, 25, 28, 34, 38, 44, 44, 46, 47, 50, 50, 52, 52, 58, 59, 60, 60, 60, 65, 66, 66, 69, 69, 70, 70, 70, 78, 83, 83, 95, 95, 98, 98, 98, 99, 103, 106, 106, 107, 110, 111, 114, 118, 119, 120, 121, 123, 150, 167, 167, 178, 181, 233]}, "(ζ, ζ, 0)": {"ζ = 0": [0, 0, 0, 29, 44, 44, 47, 47, 48, 48, 50, 51, 51, 53, 55, 55, 58, 59, 67, 68, 68, 68, 68, 73, 74, 74, 76, 76, 77, 78, 95, 95, 96, 101, 101, 101, 103, 103, 105, 110, 113, 113, 119, 120, 120, 120, 120, 123, 150, 166, 166, 178, 178, 233], "ζ = 1/3*": [22, 27, 27, 30, 30, 37, 38, 38, 46, 50, 50, 53, 53, 59, 59, 59, 62, 62, 64, 65, 65, 65, 68, 68, 68, 70, 74, 74, 74, 80, 97, 97, 99, 101, 101, 101, 104, 106, 106, 108, 108, 110, 111, 116, 116, 121, 121, 125, 150, 167, 167, 180, 180, 233], "ζ = 1/2": [24, 24, 25, 28, 34, 38, 44, 44, 46, 47, 50, 50, 52, 52, 58, 59, 60, 60, 60, 65, 66, 66, 69, 69, 70, 70, 70, 78, 83, 83, 95, 95, 98, 98, 98, 99, 103, 106, 106, 107, 110, 111, 114, 118, 119, 120, 121, 123, 150, 167, 167, 178, 181, 233]}, "(0, 0, ζ)": {"ζ = 0": [0, 0, 0, 29, 44, 44, 47, 47, 48, 48, 50, 51, 51, 53, 55, 55, 58, 59, 67, 68, 68, 68, 68, 73, 74, 74, 76, 76, 77, 78, 95, 95, 96, 101, 101, 101, 103, 103, 105, 110, 113, 113, 119, 120, 120, 120, 120, 123, 150, 166, 166, 178, 178, 233], "ζ = 1/4*": [16, 16, 37, 43, 43, 44, 48, 49, 49, 49, 49, 57, 57, 57, 57, 59, 64, 65, 65, 65, 66, 66, 68, 75, 75, 76, 77, 79, 79, 82, 89, 89, 91, 100, 100, 105, 105, 105, 105, 107, 111, 111, 119, 119, 120, 120, 120, 123, 164, 169, 169, 178, 178, 223], "ζ = 1/2": [33, 33, 33, 33, 45, 45, 54, 54, 54, 54, 56, 56, 56, 56, 58, 58, 68, 68, 68, 68, 71, 71, 76, 76, 77, 77, 77, 77, 80, 80, 88, 88, 88, 88, 96, 96, 107, 107, 110, 110, 110, 110, 120, 120, 120, 120, 122, 122, 175, 175, 175, 175, 195, 195]}}, "density_of_states": {"bin_width_cm-1": 20, "percent_of_modes": [1, 7, 20, 25, 13, 17, 6, 1, 8, 1, 1, 1]}, "mean_frequency_cm-1": 88, "mean_frequency_by_element_cm-1": {"La": 91, "Mg": 173, "Bi": 69}, "debye_temperature_of_the_mean_frequency_K": 169, "widest_gap_cm-1": 25, "branch_groups": [{"branches": 48, "range_cm-1": [0, 125], "kinetic_energy_percent": {"Bi": 62, "La": 37}}, {"branches": 6, "range_cm-1": [150, 233], "kinetic_energy_percent": {"Mg": 93}}], "zero_point_energy_meV_per_atom": 16.4, "vibrational_free_energy_meV_per_atom": {"50 K": 14, "100 K": 5, "200 K": -29, "298 K": -74, "600 K": -259, "1000 K": -564}, "vibrational_entropy_J_per_K_mol_atoms": {"50 K": 10.8, "100 K": 23.8, "200 K": 39.7, "298 K": 49.4, "600 K": 66.7, "1000 K": 79.4}, "isochoric_heat_capacity_J_per_K_mol_atoms": {"50 K": 15.4, "100 K": 21.5, "200 K": 24.0, "298 K": 24.5, "600 K": 24.8, "1000 K": 24.9}, "isochoric_specific_heat_at_298_K_J_per_g_K": 0.148, "mean_on_site_force_constant_N_per_m": {"La": 74, "Mg": 45, "Bi": 67}, "rms_displacement_along_one_axis_at_298_K_Å": {"La": 0.111, "Mg": 0.132, "Bi": 0.112}, "rms_displacement_along_one_axis_at_0_K_Å": {"La": 0.04, "Mg": 0.067, "Bi": 0.037}, "rms_displacement_by_axis_at_298_K_Å": {"La": {"c": 0.102, "perpendicular to c": 0.116}, "Mg": {"c": 0.112, "perpendicular to c": 0.142}, "Bi": {"c": 0.106, "perpendicular to c": 0.114}}}, "ground_state": {"method": "r²SCAN+rVV10", "program": "dft", "energy_above_hull_meV_per_atom": 46, "magnetic_order": "none"}, "notes_on_the_results": {"notes": ["The zone's boundary is listed only where a wave doubles the cell. The softest mode there has 72% of its kinetic energy on Bi and 28% on La, and moves the atoms mostly along c."]}, "run_times": {"this_property": ["r²SCAN+rVV10 single point, 32 runs: from 21 s (18 atoms, 288 k-points) to 9.5 min (36 atoms, 144 k-points) on 16 vCPUs, summing to 2.6 h.", "phonopy, phonon spectrum and thermal properties from given force constants (18 atoms): 2 s on 4 vCPUs (AMD EPYC).", "phonopy, phonon density of states from given force constants (18 atoms): 2 s on 4 vCPUs (AMD EPYC).", "phonopy, phonon dispersion from given force constants (18 atoms): 2 s on 4 vCPUs (AMD EPYC).", "Together these used 42 vCPU-hours."]}}